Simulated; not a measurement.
{"conductor": "TiSi2 (C54)", "space_group": "Fddd", "boundary": "(131) twin boundary", "disorientation_deg": 67, "guest": "S in place of Si", "series": ["The resistance that guests add to the (131) twin boundary of TiSi2 (C54)", "The resistance that S adds to conductors' grain boundaries"], "method": "Landauer transmission at zero bias between two semi-infinite perfect crystals, from plane-wave PAW DFT in our DFT code, in r²SCAN, PBEsol and LAK (the meta-GGA of Lebeda, Aschebrock and Kümmel), all on one structure. The junction's potential comes from a slab of 132 atoms, with about 15 Å or more of each crystal, k-points that span 38 Å or more, a Gaussian smearing of 0.1 eV and no search for lower electronic states. Each crystal's potential comes from a bulk run of its own. The plane waves fade out smoothly around 360 eV in r²SCAN, 330 eV in PBEsol and 570 eV in LAK. The conductance per area, G, is averaged over the electrons' energies at 300 K, with the atoms at rest, and is summed over 748 inequivalent k-points in r²SCAN, which the program refined. With G₁ and G₂ the perfect crystals' ballistic conductances, the specific resistance is 1/G − (1/G₁ + 1/G₂)/2, a formula that takes the arriving electrons' directions to be randomised. 1 fΩ m² is 10⁻¹⁵ Ω m². Those sizes and methods are of the cell with 2.74 guests per nm². The clean boundary has the same cutoffs, in its own repeat.", "structure_found_by": "The clean boundary is flat, ordered and at 0 K. 1,175 trials on interatomic potentials, ranked by the learned potential PET-MAD, proposed its forms, at the crystal's own composition. r²SCAN relaxed the best in a periodic bicrystal, whose boundaries are about 14 Å apart, and this is the lowest that ended soundly, or the simplest that ties with it. It was then set between two perfect crystals at r²SCAN's lattice, which were held at the offset of that bicrystal's grains, and r²SCAN relaxed the 21 Å between them again, in a slab with about 7 Å or more of each. At 1.37 guests per nm², a learned potential proposed the guest's sites, r²SCAN relaxed 7 of them, and the lowest sound one was taken. Each denser cell starts from that site in a smaller repeat, with no new search, so it needn't be the lowest form at its coverage, and whether it would form wasn't calculated. Every cell was relaxed as a bicrystal with guests at one of its two boundaries, whose grains could part and slide, and then between perfect crystals as the clean one was. The guests are an ordered array, and not a random one. The dilute guest had no moment over 0.1 μB, so no cell has spin.", "tests": "On 15 ordered grain boundaries in 11 conductors, 25 Å of each crystal in the slab changed the resistance by at most 0.5%. Relaxing a region about 10 Å thicker around each of those boundaries changed its resistance by at most 2%. As a second code, SIESTA with TBtrans repeated 200 of our smaller ordered boundaries in PBEsol, on the same structures and by the same formula. Of those, 95 had a guest, and 183 were drawn at random. It gave no result on 2 more. Our DFT code's whole resistance differed from SIESTA's by a median 1.3%, and by at most 20%. In seven null tests, in which the guest was the host's own atom in a shaken supercell, the resistance came within 1.5% of the clean boundary's, and our margin for a real change is twice that. Without the refined run, what the guests add in the main method moved by a median 0.2% of the clean boundary's resistance, and by at most 3%, in 51 cells of 19 cases. A null test at copper's coherent twin was then 3.6% off, so without that run the margin is 7% at a boundary that reflects under a tenth.", "lab_check": "We found no usable measurement of what a known amount of an impurity adds to a boundary's resistance. On elemental metals' clean boundaries this method missed its lab check, as in earlier studies, since real polycrystals resisted up to several times as much.", "the_dilute_site": {"about": "In r²SCAN, PBEsol and RPBE, on r²SCAN's structures, scaled to each method's lattice, at a fixed length and at 0 K. A negative energy favours the boundary over the guest's lowest such site in the bulk. In 20 tests, twice the area moved such an energy by about 0.04 eV on average (3 to 6% of the mean size), and by 0.2 eV at most. The lab check above isn't of these energies.", "sort": "in place of Si", "distance_from_the_boundary's_plane_A": 0.33, "segregation_energy_eV": {"r²SCAN": -0.26, "PBEsol": -0.24, "RPBE": -0.27}}, "by_coverage": [{"guests_per_nm2": 1.37, "guests'_spacing_along_their_rows_and_between_those_A": [8.3, 8.8], "doubts": ["Some of these results are doubtful; see the notes after them."], "results": {"r²SCAN": {"specific_resistance_fOhm_m2": 2.16, "conductance_per_fOhm_m2": 0.2659, "perfect_crystal's_ballistic_conductance_per_fOhm_m2": 0.624, "percent_of_channels_reflected": 57.4, "program's_estimate_of_the_k_sum's_error_in_the_conductance_percent": 0.8}, "PBEsol": {"specific_resistance_fOhm_m2": 2.12, "conductance_per_fOhm_m2": 0.2684, "perfect_crystal's_ballistic_conductance_per_fOhm_m2": 0.623, "percent_of_channels_reflected": 56.9, "program's_estimate_of_the_k_sum's_error_in_the_conductance_percent": 0.7}, "LAK": {"specific_resistance_fOhm_m2": 2.13, "conductance_per_fOhm_m2": 0.2687, "perfect_crystal's_ballistic_conductance_per_fOhm_m2": 0.628, "percent_of_channels_reflected": 57.2, "program's_estimate_of_the_k_sum's_error_in_the_conductance_percent": 0.7}}, "clean_boundary's_specific_resistance_fOhm_m2": {"r²SCAN": 1.94, "PBEsol": 1.92, "LAK": 1.91}, "added_resistance_fOhm_m2": {"r²SCAN": 0.22, "PBEsol": 0.2, "LAK": 0.22}, "added_as_percent_of_the_clean": {"r²SCAN": 11, "PBEsol": 10, "LAK": 12}, "agreement": "All 3 methods with a value have it raise the resistance, by 10% to 12%.", "in_r²SCAN": {"guest's_neighbours_within_1.25_times_its_shortest_bonds_A": {"Ti": [2.46, 2.49, 2.55, 2.57, 2.6, 2.73], "Si": [2.68, 2.8, 2.91, 3.01]}, "widening_over_the_clean_boundary_A": 0.04, "grains'_slide_from_the_start_A": 0.03, "largest_change_in_a_distance_under_3.5_A_from_the_start_A": 0.03, "guest's_Bader_charge_e": -1.25}, "notes_on_the_results": {"doubts": ["In r²SCAN and PBEsol and LAK this cell or the clean one lacks the second, refined self-consistent run, so their difference is less sure."]}}, {"guests_per_nm2": 2.74, "guests'_spacing_along_their_rows_and_between_those_A": [4.9, 7.5], "doubts": ["Some of these results are doubtful; see the notes after them."], "results": {"r²SCAN": {"specific_resistance_fOhm_m2": 2.16, "conductance_per_fOhm_m2": 0.2656, "perfect_crystal's_ballistic_conductance_per_fOhm_m2": 0.624, "percent_of_channels_reflected": 57.4, "program's_estimate_of_the_k_sum's_error_in_the_conductance_percent": 0.7}, "PBEsol": {"specific_resistance_fOhm_m2": 2.13, "conductance_per_fOhm_m2": 0.2676, "perfect_crystal's_ballistic_conductance_per_fOhm_m2": 0.623, "percent_of_channels_reflected": 57.0, "program's_estimate_of_the_k_sum's_error_in_the_conductance_percent": 0.7}, "LAK": {"specific_resistance_fOhm_m2": 2.14, "conductance_per_fOhm_m2": 0.2681, "perfect_crystal's_ballistic_conductance_per_fOhm_m2": 0.628, "percent_of_channels_reflected": 57.3, "program's_estimate_of_the_k_sum's_error_in_the_conductance_percent": 0.7}}, "clean_boundary's_specific_resistance_fOhm_m2": {"r²SCAN": 1.94, "PBEsol": 1.92, "LAK": 1.91}, "added_resistance_fOhm_m2": {"r²SCAN": 0.22, "PBEsol": 0.21, "LAK": 0.23}, "added_as_percent_of_the_clean": {"r²SCAN": 11, "PBEsol": 11, "LAK": 12}, "agreement": "All 3 methods with a value have it raise the resistance, by 11% to 12%.", "in_r²SCAN": {"guest's_neighbours_within_1.25_times_its_shortest_bonds_A": {"Ti": [2.47, 2.47, 2.6, 2.65, 2.66, 2.7], "Si": [2.74, 2.83, 2.93, 2.93]}, "widening_over_the_clean_boundary_A": 0.07, "grains'_slide_from_the_start_A": 0.18, "largest_change_in_a_distance_under_3.5_A_from_the_start_A": 0.14, "guest's_Bader_charge_e": -1.22}, "notes_on_the_results": {"doubts": ["In r²SCAN and PBEsol and LAK this cell or the clean one lacks the second, refined self-consistent run, so their difference is less sure."]}}], "the_boundary": {"about": "In r²SCAN, for the clean boundary in the periodic bicrystal. A bond joins unlike atoms within 3.47 Å. An atom is disturbed if its neighbours lie, as a root mean square, over a tenth of the shortest bond from their places in either grain.", "lattice_constants_A": [4.779, 8.228, 8.521], "energy_J_m2": 0.543, "excess_volume_A3_per_A2": -0.03, "repeat's_area_A2": 36.6, "the_boundary's_plane_is": "no mirror or glide plane", "disturbed_atoms_per_nm2": 32.8, "net_bonds_missing_per_nm2": 2.7, "shortest_distances_A": {"bicrystal": {"Si–Si": 2.42, "Si–Ti": 2.49, "Ti–Ti": 3.11}, "bulk": {"Si–Si": 2.52, "Si–Ti": 2.55, "Ti–Ti": 3.19}}}, "structure_at_2.74_guests_per_nm2": {"guest's_place_among_the_atoms_between_counted_from_0": 27, "repeat_in_the_plane_A": [[4.885, 0.0, 0.0], [1.3787, 7.4844, 0.0]], "lower_crystal": {"fills_the_heights_below_A": 2.974, "vectors_A": [[-4.885, 0.0, 0.0], [-1.3787, -7.4844, 0.0], [-2.5475, -3.482, 2.2912]], "atoms_A": [["Ti", 2.497, 3.424, 12.425], ["Ti", 3.771, 4.035, 9.561], ["Si", 5.045, 3.91, 5.581], ["Si", 5.045, 5.38, 7.814], ["Si", 3.771, 2.508, 7.242], ["Si", 3.771, 5.561, 11.881]]}, "atoms_between_A": [["Si", 3.876, 4.861, 3.239], ["Ti", 5.046, 2.387, 3.264], ["Si", 2.706, 7.393, 3.296], ["Si", 1.433, 5.997, 4.957], ["Ti", 2.602, 3.518, 4.987], ["Si", 3.771, 1.041, 5.013], ["Si", 1.327, 1.379, 5.521], ["Ti", 3.873, 6.387, 5.547], ["Si", 5.046, 3.91, 5.581], ["Si", 3.77, 2.51, 7.232], ["Ti", 0.062, 0.037, 7.285], ["Si", 2.604, 5.045, 7.301], ["Si", 5.045, 5.39, 7.809], ["Ti", 1.323, 2.907, 7.845], ["Si", 2.505, 0.424, 7.862], ["Ti", 3.774, 4.035, 9.536], ["Si", 2.62, 6.531, 9.543], ["Si", 4.918, 1.557, 9.575], ["Si", 2.467, 1.905, 10.094], ["Si", 1.34, 4.444, 10.118], ["Ti", 5.052, 6.905, 10.181], ["Si", 4.903, 3.144, 11.729], ["Ti", 1.244, 0.597, 11.932], ["Si", 3.786, 5.614, 12.001], ["Si", 3.689, 1.045, 12.251], ["Si", 1.384, 5.821, 12.313], ["Ti", 2.462, 3.42, 12.469], ["S", 1.156, 2.113, 14.103], ["Ti", 5.032, 4.51, 14.172], ["Si", 3.8, 6.953, 14.187], ["Si", 1.309, 6.732, 14.697], ["Ti", 3.697, 1.732, 14.795], ["Si", 2.64, 4.254, 14.964], ["Ti", 1.276, 0.641, 16.366], ["Si", 3.856, 5.666, 16.501], ["Si", 4.936, 3.1, 16.632], ["Ti", 1.405, 5.219, 17.035], ["Si", 2.517, 2.768, 17.055], ["Si", 3.735, 0.239, 17.1], ["Si", 5.006, 1.6, 18.786], ["Ti", 3.823, 4.077, 18.797], ["Si", 2.653, 6.556, 18.824], ["Si", 5.096, 6.226, 19.319], ["Ti", 2.563, 1.205, 19.356], ["Si", 1.384, 3.688, 19.399], ["Si", 2.659, 5.096, 21.044], ["Ti", 0.109, 0.081, 21.071], ["Si", 3.825, 2.558, 21.111], ["Si", 1.385, 2.215, 21.626], ["Ti", 5.099, 4.697, 21.645], ["Si", 3.933, 7.176, 21.682], ["Si", 3.828, 1.085, 23.341], ["Ti", 2.661, 3.568, 23.368], ["Si", 1.492, 6.042, 23.39]], "upper_crystal": {"fills_the_heights_above_A": 23.656, "vectors_A": [[4.885, 0.0, 0.0], [1.3787, 7.4844, 0.0], [2.5475, 3.482, 2.2912]], "atoms_A": [["Ti", 3.934, 4.175, 26.233], ["Ti", 2.66, 3.565, 23.37], ["Si", 1.387, 3.689, 19.389], ["Si", 1.387, 2.22, 21.623], ["Si", 2.66, 5.091, 21.05], ["Si", 2.66, 2.038, 25.689]]}}, "run_times": ["r²SCAN relaxation between two leads, in our DFT code (90 atoms): 16 s on one H200.", "r²SCAN relaxation of a bicrystal and its third vector, in our DFT code, 2 runs (144 atoms): 170 to 300 s each on 32 vCPUs (Intel Xeon).", "r²SCAN relaxation between two leads, in our DFT code, 2 runs (90 to 180 atoms): 129 to 166 s each on 32 vCPUs (AMD EPYC, AMD EPYC 9755).", "r²SCAN transmission in our DFT code, 3 runs (132 to 264 atoms): 889 to 5,544 s each on 32 vCPUs (AMD EPYC, AMD EPYC 9755).", "PBEsol transmission in our DFT code, 3 runs (132 to 264 atoms): 740 to 4,537 s each on 32 vCPUs (AMD EPYC, AMD EPYC 9755).", "LAK transmission in our DFT code, 3 runs (132 to 264 atoms): 2,499 to 8,450 s each on 32 vCPUs (Intel Xeon).", "r²SCAN relaxation of a bicrystal and its third vector, in our DFT code, 2 runs (72 atoms): 60 to 118 s each on 16 vCPUs (AMD EPYC 9R45, Intel Xeon Platinum 8375C)."]}